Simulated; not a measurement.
{"material": "amorphous Zn₃₆In₃₂Sn₃₂ oxide", "family": "amorphous oxide semiconductors", "design": {"base": "In", "second": "Sn", "second_percent": 32, "third": "Zn", "third_percent": 36, "fourth": null, "fourth_percent": 0}, "nominal_atomic_percent": {"In": 12.9, "O": 59.68, "Sn": 12.9, "Zn": 14.52}, "method": "One cell of this glass, which learned potentials quenched from the melt and DFT then relaxed. One cell's values scatter about the glass's. Springs kept the hot anions from pairing. So fast a quench leaves more disorder than a real glass has, and the composition may really crystallise or unmix. VASP then calculated the cells in r²SCAN+rVV10 at one k-point, without spin. A cell counts as relaxed if no force is over 0.15 eV/Å. A learned potential proposes how the ions follow a strain or a field, and directions in which it slides are pinned. That can leave one cell's modulus a fifth too high. The moduli are Voigt's averages, an upper bound. Neighbours are counted within 1.32 times the cation's usual distance to its three nearest anions, and their means are over the cations. The mean bond length averages each kind of bond's median. The formation energy is from the elements' crystals and molecules, whose runs had their own cutoff and k-meshes, with no correction. The electrons' responses are plain r²SCAN's. The spectrum is of independent electrons on a finer mesh, with the empty bands raised by HSE06's shift. Tauc's line is fitted where α is 30,000 to 200,000 per cm, and no gap is given where it ends well below the cells' lowest transitions. The index is at 633 nm, from ε∞ in a finite field, with that spectrum's dispersion.", "check_against_measurements": {"summary": "Against measurements on dense films and bulk glasses of oxides and oxynitrides, this method's mean error, and its root-mean-square error in a change, were: density 1% low and 5% (45 cases); Young's modulus 18% low and 21% (29 cases); index 1% high and 3% (34 cases); dielectric constant κ 3% low and 37% (76 cases); Tauc gap 13% low and 23% (31 cases, and 1 with no value). Over amorphous materials of all sorts, they were 1% high and 2% for 50 bond lengths, and 1% high and 13% for 53 coordination numbers. No formation energy or thermal conductivity was compared.", "properties": {"density": {"bar": "met", "least_change_taken_as_resolved": "12%"}, "Young's modulus": {"bar": "missed, with an error in a change of 21% (23% among films), against a bar of 11% and 64% for predicting no change", "least_change_taken_as_resolved": "26%"}, "refractive index": {"bar": "missed, with an error in a change of 4.1% among films, against a bar of 3.5% and 19% for predicting no change", "least_change_taken_as_resolved": "7%"}, "dielectric constant κ": {"bar": "missed, with an error in a change of 37% (45% among films), against a bar of 15% and 90% for predicting no change", "least_change_taken_as_resolved": "57%"}, "mean bond length": {"bar": "missed, with an error in a change of 2.7% among films, against a bar of 2% and 22% for predicting no change", "least_change_taken_as_resolved": "4%"}, "mean coordination number": {"bar": "missed, with an error in a change of 13% (15% among films), against a bar of 10% and 69% for predicting no change", "least_change_taken_as_resolved": "17%"}}}, "atoms_in_the_cell": {"In": 12, "O": 59, "Sn": 13, "Zn": 15}, "density_g_per_cm3": 6.533, "youngs_modulus_gpa": 111.037, "mean_coordination": 5.35, "mean_bond_length_angstrom": 2.083, "formation_energy_ev_per_atom": -1.703, "bulk_modulus_gpa": 118.0, "shear_modulus_gpa": 41.334, "failures": [], "structure_from_the_learned_potential": {"cubic_cell_side_angstrom": 10.745, "positions_angstrom": {"In": [[4.229, 9.9, 10.204], [1.981, 1.049, 5.378], [5.204, 3.66, 10.318], [0.144, 3.105, 2.247], [2.239, 10.552, 2.329], [9.302, 9.308, 2.531], [5.661, 9.004, 7.493], [8.094, 9.339, 10.05], [2.017, 2.456, 10.448], [2.062, 5.8, 2.61], [4.008, 5.719, 5.153], [9.425, 2.105, 4.774]], "O": [[2.349, 5.079, 6.391], [0.5, 6.541, 1.393], [9.82, 8.143, 4.238], [9.206, 8.003, 0.531], [5.958, 1.736, 6.2], [8.158, 3.761, 5.3], [10.298, 5.945, 6.334], [5.624, 0.096, 8.798], [5.502, 6.297, 3.749], [2.464, 6.996, 4.361], [6.784, 5.391, 0.511], [7.302, 8.369, 2.71], [4.279, 5.277, 9.116], [2.708, 8.539, 0.364], [7.284, 5.32, 8.019], [6.038, 3.777, 2.823], [1.467, 6.742, 9.648], [6.498, 0.554, 3.075], [1.117, 4.057, 9.039], [5.969, 2.784, 8.5], [8.73, 10.702, 1.005], [8.269, 5.615, 2.944], [2.172, 8.341, 6.838], [1.965, 10.078, 4.28], [5.523, 4.555, 6.1], [7.867, 6.684, 5.584], [6.174, 9.262, 0.287], [5.043, 7.344, 6.325], [9.41, 0.035, 4.033], [0.54, 0.197, 6.816], [9.662, 5.853, 8.989], [0.796, 2.273, 4.112], [0.287, 4.951, 3.747], [8.946, 2.604, 2.732], [6.93, 2.524, 0.329], [0.362, 1.484, 9.513], [4.117, 10.601, 1.449], [0.483, 9.59, 1.671], [2.991, 2.286, 6.647], [3.923, 1.297, 4.008], [4.881, 9.236, 3.96], [1.476, 4.139, 1.045], [10.74, 2.876, 6.508], [3.599, 2.637, 9.165], [6.994, 9.55, 5.674], [9.768, 8.585, 7.126], [3.12, 4.252, 3.715], [1.195, 1.389, 1.34], [4.31, 10.368, 6.382], [4.439, 8.127, 9.042], [3.904, 2.794, 0.988], [8.616, 0.342, 9.044], [0.184, 9.448, 9.58], [2.881, 0.025, 8.817], [8.739, 0.904, 6.383], [3.722, 6.016, 1.208], [9.484, 4.179, 0.437], [7.366, 8.134, 8.462], [8.667, 3.097, 8.263]], "Sn": [[9.941, 1.481, 7.905], [5.779, 9.616, 2.184], [3.444, 6.83, 10.144], [7.032, 3.433, 6.925], [8.656, 6.891, 7.488], [5.582, 0.265, 4.896], [4.302, 2.859, 2.891], [9.505, 6.162, 4.419], [0.299, 5.223, 10.472], [1.405, 9.659, 8.04], [9.081, 9.727, 5.679], [0.674, 8.183, 0.281], [4.407, 1.349, 7.713]], "Zn": [[1.318, 3.905, 5.178], [2.783, 3.983, 7.916], [6.402, 7.795, 4.676], [8.169, 4.589, 9.701], [3.165, 8.759, 5.067], [1.326, 6.784, 6.194], [5.452, 5.659, 1.961], [7.871, 4.014, 1.709], [10.459, 0.405, 0.209], [5.468, 5.97, 7.667], [7.157, 1.47, 9.44], [7.906, 6.849, 1.428], [10.409, 4.39, 7.655], [7.7, 1.402, 1.777], [6.78, 4.864, 4.375]]}}, "structure_relaxed_by_dft": {"cubic_cell_side_angstrom": 10.719, "positions_angstrom": {"In": [[4.207, 9.887, 10.184], [1.96, 1.04, 5.38], [5.202, 3.666, 10.293], [0.142, 3.107, 2.228], [2.226, 10.547, 2.35], [9.274, 9.283, 2.538], [5.65, 8.987, 7.472], [8.084, 9.311, 10.023], [2.013, 2.448, 10.407], [2.049, 5.791, 2.599], [3.997, 5.709, 5.137], [9.42, 2.106, 4.76]], "O": [[2.351, 5.077, 6.372], [0.484, 6.522, 1.392], [9.797, 8.107, 4.234], [9.184, 7.973, 0.522], [5.945, 1.745, 6.179], [8.162, 3.768, 5.282], [10.267, 5.92, 6.329], [5.607, 0.1, 8.781], [5.479, 6.284, 3.733], [2.444, 6.978, 4.344], [6.757, 5.374, 0.485], [7.284, 8.345, 2.707], [4.26, 5.264, 9.089], [2.701, 8.52, 0.375], [7.261, 5.312, 7.998], [6.021, 3.761, 2.815], [1.459, 6.737, 9.622], [6.491, 0.549, 3.068], [1.12, 4.052, 9.007], [5.972, 2.783, 8.484], [8.703, 10.665, 0.999], [8.24, 5.595, 2.931], [2.174, 8.302, 6.835], [1.952, 10.037, 4.292], [5.507, 4.541, 6.077], [7.84, 6.666, 5.576], [6.154, 9.237, 0.28], [5.014, 7.337, 6.296], [9.404, 0.035, 4.03], [0.514, 0.173, 6.8], [9.627, 5.855, 8.995], [0.815, 2.257, 4.076], [0.28, 4.929, 3.738], [8.925, 2.592, 2.729], [6.919, 2.522, 0.323], [0.352, 1.487, 9.497], [4.101, 10.583, 1.454], [0.482, 9.568, 1.692], [2.982, 2.294, 6.622], [3.903, 1.283, 3.998], [4.87, 9.211, 3.952], [1.487, 4.14, 1.03], [0.022, 2.84, 6.481], [3.605, 2.629, 9.141], [6.983, 9.533, 5.67], [9.765, 8.555, 7.123], [3.107, 4.241, 3.705], [1.199, 1.392, 1.335], [4.294, 10.355, 6.37], [4.43, 8.117, 9.014], [3.899, 2.794, 0.978], [8.586, 0.329, 9.0], [0.168, 9.428, 9.574], [2.854, 0.026, 8.795], [8.699, 0.914, 6.367], [3.71, 6.004, 1.197], [9.475, 4.144, 0.448], [7.35, 8.12, 8.435], [8.675, 3.121, 8.229]], "Sn": [[9.913, 1.482, 7.89], [5.762, 9.593, 2.177], [3.433, 6.819, 10.108], [7.029, 3.436, 6.905], [8.636, 6.866, 7.479], [5.574, 0.267, 4.885], [4.284, 2.844, 2.883], [9.474, 6.129, 4.413], [0.294, 5.213, 10.441], [1.383, 9.611, 8.028], [9.073, 9.71, 5.682], [0.667, 8.168, 0.297], [4.396, 1.355, 7.694]], "Zn": [[1.345, 3.889, 5.156], [2.787, 3.985, 7.892], [6.395, 7.779, 4.652], [8.144, 4.566, 9.685], [3.172, 8.729, 5.069], [1.314, 6.767, 6.162], [5.438, 5.651, 1.95], [7.85, 3.996, 1.707], [10.436, 0.412, 0.231], [5.446, 5.961, 7.643], [7.124, 1.444, 9.423], [7.892, 6.826, 1.421], [10.4, 4.372, 7.623], [7.688, 1.4, 1.767], [6.762, 4.856, 4.361]]}}, "run_times": ["melt and quench on the learned potential PET-MAD-S 1.6 (with VASP's single points, to correct its pressure), 6 runs (97 to 104 atoms): 2,445 to 5,366 s each on 16 vCPUs (AMD EPYC, Intel Xeon).", "r²SCAN+rVV10 relaxation in VASP, 6 runs (97 to 104 atoms): 732 to 2,545 s each on 16 vCPUs (AMD EPYC, Intel Xeon).", "r²SCAN response to a field in VASP, 4 runs (97 to 104 atoms): 1,521 to 4,859 s each on 16 vCPUs (AMD EPYC, Intel Xeon).", "r²SCAN+rVV10 force constants in VASP, 4 runs (97 to 104 atoms): 1,497 to 2,952 s each on 16 vCPUs (AMD EPYC, Intel Xeon).", "r²SCAN+rVV10 elastic constants in VASP, 6 runs (97 to 104 atoms): 2,502 to 4,932 s each on 16 vCPUs (AMD EPYC, Intel Xeon).", "HSE06 levels in VASP, 4 runs (97 to 104 atoms): 208 to 479 s each on 16 vCPUs (AMD EPYC, Intel Xeon).", "r²SCAN optical spectrum in VASP, 4 runs (97 to 104 atoms): 1,430 to 7,264 s each on 16 vCPUs (AMD EPYC, Intel Xeon)."]}